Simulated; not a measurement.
{"formula": "CaTi5O11", "space_group": "Pnma", "property": "Raman spectrum", "method": {"name": "harmonic modes at Γ, from force constants, Born charges and Raman tensors by perturbation theory in r²SCAN, with Placzek's formula for a powder's areas at 532 nm and 300 K, off resonance", "program": "The DFT code, with our own scripts for the modes, their symmetries and their areas", "known_error": "In our tests on 40 insulators, half of 110 measured Raman lines were met within 1.4%, and nine in ten within 7%; the line of largest area was the one that is measured strongest in 8 of 10 crystals (whose spectra we took from memory), and no efficiency was set against a measured one."}, "notes": ["Strongest means of largest area. Widths aren't calculated, and a narrow line may stand taller.", "Only a few kinds of bond are examined in naming a mode's motion, so it may also stretch others.", "The remaining notes are on the crystal's structure and ground state.", "In a wide-gap oxide of Ti, V, Nb, Ta, Mo or W, the gap in r²SCAN is typically 0 to 15% below the measured edge of absorption, by our tests."], "values": {"lines_allowed_by_symmetry": 102, "strongest_line_cm-1": 520, "strongest_line_percent_of_area": 18, "strongest_line_efficiency_1e-9_per_cm_per_sr": 1300, "total_efficiency_1e-9_per_cm_per_sr": 7300, "lines": [{"frequency_cm-1": 85, "symmetry": "B2g", "area_percent_of_strongest": "<1", "kinetic_energy_and_motion": "Ti 48%, O 30%, Ca 22%"}, {"frequency_cm-1": 90, "symmetry": "Ag", "area_percent_of_strongest": 4, "kinetic_energy_and_motion": "Ti 48%, O 28%, Ca 24%"}, {"frequency_cm-1": 92, "symmetry": "Ag", "area_percent_of_strongest": 5, "kinetic_energy_and_motion": "Ti 54%, O 28%, Ca 18%"}, {"frequency_cm-1": 96, "symmetry": "B3g", "area_percent_of_strongest": 3, "kinetic_energy_and_motion": "Ti 61%, Ca 20%, O 18%"}, {"frequency_cm-1": 97, "symmetry": "B1g", "area_percent_of_strongest": "<1", "kinetic_energy_and_motion": "Ti 72%, O 26%"}, {"frequency_cm-1": 110, "symmetry": "B1g", "area_percent_of_strongest": "<1", "kinetic_energy_and_motion": "Ti 39%, O 37%, Ca 25%"}, {"frequency_cm-1": 110, "symmetry": "Ag", "area_percent_of_strongest": 18, "kinetic_energy_and_motion": "Ti 68%, O 24%"}, {"frequency_cm-1": 112, "symmetry": "B3g", "area_percent_of_strongest": "<1", "kinetic_energy_and_motion": "Ti 42%, Ca 37%, O 21%"}, {"frequency_cm-1": 125, "symmetry": "B2g", "area_percent_of_strongest": "<1", "kinetic_energy_and_motion": "Ti 46%, O 42%"}, {"frequency_cm-1": 128, "symmetry": "B1g", "area_percent_of_strongest": "<1", "kinetic_energy_and_motion": "Ca 50%, O 32%, Ti 18%"}, {"frequency_cm-1": 131, "symmetry": "B3g", "area_percent_of_strongest": "<1", "kinetic_energy_and_motion": "Ti 56%, O 40%"}, {"frequency_cm-1": 134, "symmetry": "B3g", "area_percent_of_strongest": 6, "kinetic_energy_and_motion": "O 63%, Ti 28%"}, {"frequency_cm-1": 141, "symmetry": "B2g", "area_percent_of_strongest": 10, "kinetic_energy_and_motion": "Ti 76%, O 21%"}, {"frequency_cm-1": 163, "symmetry": "B1g", "area_percent_of_strongest": 2, "kinetic_energy_and_motion": "Ti 65%, O 30%"}, {"frequency_cm-1": 173, "symmetry": "Ag", "area_percent_of_strongest": 1, "kinetic_energy_and_motion": "Ti 79%"}, {"frequency_cm-1": 179, "symmetry": "B3g", "area_percent_of_strongest": "<1", "kinetic_energy_and_motion": "O 63%, Ti 26%"}, {"frequency_cm-1": 179, "symmetry": "B1g", "area_percent_of_strongest": "<1", "kinetic_energy_and_motion": "Ti 84%, O 16%"}, {"frequency_cm-1": 181, "symmetry": "Ag", "area_percent_of_strongest": 4, "kinetic_energy_and_motion": "Ti 81%, O 19%"}, {"frequency_cm-1": 184, "symmetry": "B2g", "area_percent_of_strongest": 9, "kinetic_energy_and_motion": "Ca 50%, Ti 41%"}, {"frequency_cm-1": 185, "symmetry": "B1g", "area_percent_of_strongest": 10, "kinetic_energy_and_motion": "O 50%, Ti 46%"}, {"frequency_cm-1": 188, "symmetry": "Ag", "area_percent_of_strongest": 13, "kinetic_energy_and_motion": "Ca 66%, Ti 22%"}, {"frequency_cm-1": 188, "symmetry": "B3g", "area_percent_of_strongest": 5, "kinetic_energy_and_motion": "Ti 74%, O 26%"}, {"frequency_cm-1": 194, "symmetry": "B2g", "area_percent_of_strongest": 33, "kinetic_energy_and_motion": "Ti 62%, O 30%"}, {"frequency_cm-1": 196, "symmetry": "B1g", "area_percent_of_strongest": 8, "kinetic_energy_and_motion": "O 50%, Ti 50%"}, {"frequency_cm-1": 201, "symmetry": "B2g", "area_percent_of_strongest": 22, "kinetic_energy_and_motion": "Ti 57%, O 31%"}, {"frequency_cm-1": 202, "symmetry": "B1g", "area_percent_of_strongest": "<1", "kinetic_energy_and_motion": "O 92%"}, {"frequency_cm-1": 204, "symmetry": "Ag", "area_percent_of_strongest": 20, "kinetic_energy_and_motion": "O 75%, Ti 25%"}, {"frequency_cm-1": 207, "symmetry": "Ag", "area_percent_of_strongest": 3, "kinetic_energy_and_motion": "Ti 61%, O 28%"}, {"frequency_cm-1": 210, "symmetry": "B3g", "area_percent_of_strongest": 2, "kinetic_energy_and_motion": "O 84%, Ti 16%"}, {"frequency_cm-1": 210, "symmetry": "B2g", "area_percent_of_strongest": 3, "kinetic_energy_and_motion": "Ti 45%, O 42%"}, {"frequency_cm-1": 213, "symmetry": "B2g", "area_percent_of_strongest": 3, "kinetic_energy_and_motion": "O 67%, Ti 22%"}, {"frequency_cm-1": 227, "symmetry": "Ag", "area_percent_of_strongest": 2, "kinetic_energy_and_motion": "O 67%, Ti 32%"}, {"frequency_cm-1": 228, "symmetry": "B3g", "area_percent_of_strongest": 1, "kinetic_energy_and_motion": "O 67%, Ti 26%"}, {"frequency_cm-1": 232, "symmetry": "B2g", "area_percent_of_strongest": "<1", "kinetic_energy_and_motion": "O 52%, Ti 39%"}, {"frequency_cm-1": 248, "symmetry": "B2g", "area_percent_of_strongest": "<1", "kinetic_energy_and_motion": "O 39%, Ca 32%, Ti 28%"}, {"frequency_cm-1": 254, "symmetry": "B1g", "area_percent_of_strongest": 9, "kinetic_energy_and_motion": "O 85%"}, {"frequency_cm-1": 256, "symmetry": "B1g", "area_percent_of_strongest": "<1", "kinetic_energy_and_motion": "O 84%, Ti 15%"}, {"frequency_cm-1": 257, "symmetry": "B3g", "area_percent_of_strongest": 4, "kinetic_energy_and_motion": "O 81%, Ti 19%"}, {"frequency_cm-1": 265, "symmetry": "Ag", "area_percent_of_strongest": 25, "kinetic_energy_and_motion": "O 58%, Ti 30%"}, {"frequency_cm-1": 268, "symmetry": "Ag", "area_percent_of_strongest": 35, "kinetic_energy_and_motion": "O 69%, Ti 30%"}, {"frequency_cm-1": 268, "symmetry": "B3g", "area_percent_of_strongest": "<1", "kinetic_energy_and_motion": "O 62%, Ti 38%"}, {"frequency_cm-1": 271, "symmetry": "B2g", "area_percent_of_strongest": "<1", "kinetic_energy_and_motion": "O 73%, Ti 25%"}, {"frequency_cm-1": 280, "symmetry": "B3g", "area_percent_of_strongest": 1, "kinetic_energy_and_motion": "O 60%, Ti 36%"}, {"frequency_cm-1": 282, "symmetry": "B2g", "area_percent_of_strongest": "<1", "kinetic_energy_and_motion": "O 74%, Ti 23%"}, {"frequency_cm-1": 290, "symmetry": "Ag", "area_percent_of_strongest": 6, "kinetic_energy_and_motion": "O 59%, Ca 34%"}, {"frequency_cm-1": 295, "symmetry": "B3g", "area_percent_of_strongest": "<1", "kinetic_energy_and_motion": "Ti 60%, O 39%"}, {"frequency_cm-1": 297, "symmetry": "B2g", "area_percent_of_strongest": "<1", "kinetic_energy_and_motion": "Ti 77%, O 23%"}, {"frequency_cm-1": 314, "symmetry": "B3g", "area_percent_of_strongest": "<1", "kinetic_energy_and_motion": "O 87%"}, {"frequency_cm-1": 315, "symmetry": "B1g", "area_percent_of_strongest": 6, "kinetic_energy_and_motion": "O 60%, Ti 36%"}, {"frequency_cm-1": 317, "symmetry": "B2g", "area_percent_of_strongest": 9, "kinetic_energy_and_motion": "O 82%"}, {"frequency_cm-1": 322, "symmetry": "Ag", "area_percent_of_strongest": 28, "kinetic_energy_and_motion": "O 83%"}, {"frequency_cm-1": 328, "symmetry": "B3g", "area_percent_of_strongest": 7, "kinetic_energy_and_motion": "O 93%"}, {"frequency_cm-1": 328, "symmetry": "B2g", "area_percent_of_strongest": 2, "kinetic_energy_and_motion": "O 63%, Ti 28%"}, {"frequency_cm-1": 329, "symmetry": "B1g", "area_percent_of_strongest": 3, "kinetic_energy_and_motion": "O 91%"}, {"frequency_cm-1": 330, "symmetry": "Ag", "area_percent_of_strongest": 7, "kinetic_energy_and_motion": "O 61%, Ti 38%"}, {"frequency_cm-1": 331, "symmetry": "B1g", "area_percent_of_strongest": "<1", "kinetic_energy_and_motion": "O 89%"}, {"frequency_cm-1": 339, "symmetry": "Ag", "area_percent_of_strongest": 1, "kinetic_energy_and_motion": "O 78%, Ti 21%"}, {"frequency_cm-1": 362, "symmetry": "B2g", "area_percent_of_strongest": "<1", "kinetic_energy_and_motion": "O 91%"}, {"frequency_cm-1": 366, "symmetry": "Ag", "area_percent_of_strongest": 4, "kinetic_energy_and_motion": "O 92%"}, {"frequency_cm-1": 369, "symmetry": "B3g", "area_percent_of_strongest": "<1", "kinetic_energy_and_motion": "O 64%, Ti 33%"}, {"frequency_cm-1": 370, "symmetry": "B1g", "area_percent_of_strongest": 7, "kinetic_energy_and_motion": "O 74%, Ti 25%"}, {"frequency_cm-1": 392, "symmetry": "B2g", "area_percent_of_strongest": "<1", "kinetic_energy_and_motion": "O 76%, Ti 22%"}, {"frequency_cm-1": 394, "symmetry": "B1g", "area_percent_of_strongest": 3, "kinetic_energy_and_motion": "O 82%, Ti 16%"}, {"frequency_cm-1": 401, "symmetry": "Ag", "area_percent_of_strongest": 3, "kinetic_energy_and_motion": "O 71%, Ti 28%; stretches Ti–O"}, {"frequency_cm-1": 425, "symmetry": "B3g", "area_percent_of_strongest": "<1", "kinetic_energy_and_motion": "O 58%, Ti 41%"}, {"frequency_cm-1": 428, "symmetry": "B1g", "area_percent_of_strongest": 9, "kinetic_energy_and_motion": "O 75%, Ti 24%"}, {"frequency_cm-1": 433, "symmetry": "Ag", "area_percent_of_strongest": 4, "kinetic_energy_and_motion": "O 88%; stretches Ti–O"}, {"frequency_cm-1": 435, "symmetry": "B1g", "area_percent_of_strongest": "<1", "kinetic_energy_and_motion": "O 89%; stretches Ti–O"}, {"frequency_cm-1": 445, "symmetry": "B2g", "area_percent_of_strongest": "<1", "kinetic_energy_and_motion": "O 82%, Ti 17%"}, {"frequency_cm-1": 453, "symmetry": "Ag", "area_percent_of_strongest": 5, "kinetic_energy_and_motion": "O 79%, Ti 21%"}, {"frequency_cm-1": 463, "symmetry": "Ag", "area_percent_of_strongest": 2, "kinetic_energy_and_motion": "O 66%, Ti 33%"}, {"frequency_cm-1": 464, "symmetry": "B3g", "area_percent_of_strongest": "<1", "kinetic_energy_and_motion": "O 81%, Ti 18%"}, {"frequency_cm-1": 468, "symmetry": "B1g", "area_percent_of_strongest": "<1", "kinetic_energy_and_motion": "Ti 70%, O 30%"}, {"frequency_cm-1": 471, "symmetry": "B2g", "area_percent_of_strongest": 4, "kinetic_energy_and_motion": "O 93%; stretches Ti–O"}, {"frequency_cm-1": 475, "symmetry": "B3g", "area_percent_of_strongest": 7, "kinetic_energy_and_motion": "O 94%; stretches Ti–O"}, {"frequency_cm-1": 486, "symmetry": "B1g", "area_percent_of_strongest": 3, "kinetic_energy_and_motion": "O 93%; stretches Ti–O"}, {"frequency_cm-1": 492, "symmetry": "Ag", "area_percent_of_strongest": 10, "kinetic_energy_and_motion": "O 83%, Ti 16%; stretches Ti–O"}, {"frequency_cm-1": 500, "symmetry": "B2g", "area_percent_of_strongest": "<1", "kinetic_energy_and_motion": "O 82%, Ti 18%"}, {"frequency_cm-1": 503, "symmetry": "B3g", "area_percent_of_strongest": "<1", "kinetic_energy_and_motion": "O 92%"}, {"frequency_cm-1": 512, "symmetry": "B2g", "area_percent_of_strongest": "<1", "kinetic_energy_and_motion": "O 87%; stretches Ti–O"}, {"frequency_cm-1": 520, "symmetry": "Ag", "area_percent_of_strongest": 100, "kinetic_energy_and_motion": "O 95%; stretches Ti–O"}, {"frequency_cm-1": 521, "symmetry": "B2g", "area_percent_of_strongest": 1, "kinetic_energy_and_motion": "O 96%; stretches Ti–O"}, {"frequency_cm-1": 533, "symmetry": "B1g", "area_percent_of_strongest": 2, "kinetic_energy_and_motion": "O 60%, Ti 39%"}, {"frequency_cm-1": 540, "symmetry": "B3g", "area_percent_of_strongest": "<1", "kinetic_energy_and_motion": "O 59%, Ti 41%; stretches Ti–O"}, {"frequency_cm-1": 541, "symmetry": "Ag", "area_percent_of_strongest": 2, "kinetic_energy_and_motion": "O 63%, Ti 36%"}, {"frequency_cm-1": 610, "symmetry": "B1g", "area_percent_of_strongest": "<1", "kinetic_energy_and_motion": "O 98%; stretches Ti–O"}, {"frequency_cm-1": 610, "symmetry": "Ag", "area_percent_of_strongest": "<1", "kinetic_energy_and_motion": "O 98%; stretches Ti–O"}, {"frequency_cm-1": 622, "symmetry": "B1g", "area_percent_of_strongest": "<1", "kinetic_energy_and_motion": "O 81%, Ti 19%; stretches Ti–O"}, {"frequency_cm-1": 628, "symmetry": "B3g", "area_percent_of_strongest": "<1", "kinetic_energy_and_motion": "O 83%, Ti 17%; stretches Ti–O"}, {"frequency_cm-1": 637, "symmetry": "B2g", "area_percent_of_strongest": "<1", "kinetic_energy_and_motion": "O 64%, Ti 34%; stretches Ti–O"}, {"frequency_cm-1": 646, "symmetry": "B3g", "area_percent_of_strongest": 3, "kinetic_energy_and_motion": "O 99%; stretches Ti–O"}, {"frequency_cm-1": 646, "symmetry": "B2g", "area_percent_of_strongest": 31, "kinetic_energy_and_motion": "O 99%; stretches Ti–O"}, {"frequency_cm-1": 692, "symmetry": "Ag", "area_percent_of_strongest": 3, "kinetic_energy_and_motion": "O 82%, Ti 17%; stretches Ti–O"}, {"frequency_cm-1": 716, "symmetry": "B3g", "area_percent_of_strongest": "<1", "kinetic_energy_and_motion": "O 78%, Ti 22%; stretches Ti–O"}, {"frequency_cm-1": 736, "symmetry": "B2g", "area_percent_of_strongest": "<1", "kinetic_energy_and_motion": "O 75%, Ti 25%; stretches Ti–O"}, {"frequency_cm-1": 789, "symmetry": "B1g", "area_percent_of_strongest": 9, "kinetic_energy_and_motion": "O 98%; stretches Ti–O"}, {"frequency_cm-1": 799, "symmetry": "Ag", "area_percent_of_strongest": 2, "kinetic_energy_and_motion": "O 97%; stretches Ti–O"}, {"frequency_cm-1": 856, "symmetry": "B3g", "area_percent_of_strongest": "<1", "kinetic_energy_and_motion": "O 88%; stretches Ti–O"}, {"frequency_cm-1": 857, "symmetry": "B2g", "area_percent_of_strongest": "<1", "kinetic_energy_and_motion": "O 86%; stretches Ti–O"}, {"frequency_cm-1": 866, "symmetry": "B2g", "area_percent_of_strongest": "<1", "kinetic_energy_and_motion": "O 89%; stretches Ti–O"}, {"frequency_cm-1": 887, "symmetry": "B1g", "area_percent_of_strongest": "<1", "kinetic_energy_and_motion": "O 79%, Ti 20%; stretches Ti–O"}, {"frequency_cm-1": 906, "symmetry": "Ag", "area_percent_of_strongest": 15, "kinetic_energy_and_motion": "O 84%, Ti 16%; stretches Ti–O"}], "optical_modes_by_where_symmetry_allows_them": {"Raman": "27Ag + 24B1g + 27B2g + 24B3g", "infrared": "26B1u + 23B2u + 26B3u", "neither Raman nor infrared": "24Au"}, "mean_electronic_permittivity": 5.25}, "structure": {"cell": {"a": 12.047, "b": 17.791, "c": 3.767}, "sites": [["Ca", "4c", 0.1191, 0.25, 0.0066], ["Ti", "4c", 0.4067, 0.25, 0.9729], ["Ti", "8d", 0.0668, 0.0775, 0.5004], ["Ti", "8d", 0.2283, 0.5752, 0.5007], ["O", "4c", 0.4235, 0.25, 0.5015], ["O", "8d", 0.0456, 0.1779, 0.5013], ["O", "8d", 0.0793, 0.5452, 0.5003], ["O", "8d", 0.1063, 0.0765, 0.0007], ["O", "8d", 0.2097, 0.675, 0.4993], ["O", "8d", 0.2403, 0.0544, 0.5006]], "relaxed_in": "r²SCAN", "starting_structure": "a calculated one from the Materials Cloud three-dimensional crystals database, as copied in the data set Massive Atomic Diversity"}, "ground_state": {"method": "r²SCAN", "program": "dft", "energy_above_hull_meV_per_atom": 1, "magnetic_order": "none"}, "notes_on_the_results": {"notes": ["In the vibration at 520 cm⁻¹, with the largest move of an atom taken as 0.1 Å, the first-order changes of length include −0.11 to +0.11 Å for Ti–O (1.79 to 2.13 Å long, and changing most at 1.79) and −0.02 to +0.02 Å for Ca–O (2.36 to 2.46 Å long, and changing most at 2.43).", "For the three strongest lines, the sites with at least 15% of the kinetic energy are: O1 (74%) in the Ag line at 520 cm⁻¹; O5 (40%) in the Ag line at 268 cm⁻¹; Ti3 (34%) and Ti2 (17%) in the B2g line at 194 cm⁻¹. An element's sites are numbered in the structure's order.", "A separate calculation of its harmonic spectrum, by frozen waves, found no imaginary mode at its own wavevectors."]}, "run_times": {"this_property": ["r²SCAN DFPT Γ-point phonons, permittivity and Born charges with their ground state (68 atoms, 12 k-points, further k-points of its own for the field's response): 10 min on 16 vCPUs (AMD EPYC).", "r²SCAN DFPT Raman tensors and χ⁽²⁾ with their ground state (68 atoms, 8 k-points, 48-point k-mesh for the density and further k-points of its own for the field's response): 17 min on 16 vCPUs (Intel Xeon).", "Together these used 7.2 vCPU-hours."]}}